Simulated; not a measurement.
{"formula": "Cu3PO4", "space_group": "P-3m1", "property": "barrier to an ion's migration", "of": {"ion": "Cu", "charge": 1, "mechanism": "vacancy", "path": "the easiest that leads in all three directions"}, "method": {"name": "r²SCAN in a supercell, on paths from nudged elastic bands in the learned potential PET-MAD", "program": "The DFT code, with UPET 0.3.1 and ASE 3.30 for the paths", "known_error": "For vacancies of singly charged cations in eleven crystals in our tests, plain r²SCAN missed measured barriers by 0.1 eV on average, and at worst by 0.3 eV."}, "notes": ["The barrier is the least energy, above the lowest form of one isolated vacancy, at which the hops that were found join into one network in three directions. The energy to make the vacancy, its binding to other defects, and zero-point motion are left out.", "The supercell has 48 atoms and repeats every 8.2 Å, with the crystal's lattice held. The vacancy is made by removing Cu⁺, against a uniform background charge, so no polaron goes with it.", "The potential's own figures, the hops' lengths and the size corrections come from structures that the learned potential PET-MAD relaxed and DFT didn't. The potential was trained on r²SCAN, and has no notion of charge.", "Each energy has its own size correction, for the strain between the defect and its periodic copies, which the potential finds in a cell of 192 atoms.", "The search follows a limited number of forms and hops, and can miss a lower path.", "Fixed settings of the search for hops, unless a run says otherwise: BFGS relaxes the defect's forms to 0.015 eV/Å or for 150 steps, whichever comes first. Each hop is first relaxed halfway along, in up to 5 of the roomiest ways past the atoms in between. Only hops that may bear on a barrier, and a few more, get a band, by one of those ways. Another way gets one only if its middle lies below that band's top, so a lower way can be missed. A band starts with 5 to 9 images between its ends, and has springs of 1 eV/Å² and the improved tangent. FIRE moves it to 0.3 eV/Å or for 25 steps, and then, with its top image climbing and looser limits for the others, to 0.04 eV/Å or for 80 steps. A band that passes a resting place is split there. A top image that hasn't settled is then moved on its own, by BFGS. A hop is given up if its ends relax to other places, if over 0.12 eV/Å is left on its top image, or if an atom jumps over 2.2 Å between images. In a larger cell BFGS relaxes each form and saddle to 0.01 eV/Å or for 110 steps, with a saddle kept from moving along its unstable mode, or along its band if none is found. It counts as lost there if its fastest atom's distance to one of its 4 nearest neighbours changes by over 0.3 Å. Any band still running 120 minutes into the search is stopped, and so is any relaxation at 180 minutes.", "Fixed settings of the denser bands in PET-MAD: up to 12 hops that still have no saddle, and may decide the easiest path or the barrier that was asked for, get such bands from two starts, and keep the lower. Those have 7 to 35 images between their ends, whatever number the run has set, and springs of 5 eV/Å². FIRE moves them whole for up to 250 steps, and only then do their top images climb, by BFGS. They are given up 220 minutes into the search, and in this potential the search's other two limits on time are 180 minutes longer than usual.", "Fixed settings of DFT's correction of a hop: it takes up to 10 quasi-Newton steps, which start from the potential's force constants and move no atom over 0.2 Å. They end once the next is predicted to change the energy by under 0.02 eV, or 0.06 after the last that is allowed, and that change is added. A saddle whose first forces reach 0.15 eV/Å (rms) is also tested by a step off it, if any step is left.", "The remaining notes are on the crystal's structure and ground state.", "r²SCAN binds monovalent Cu in oxides too weakly against divalent Cu and the metal, by about 0.1 eV for each Cu atom in our test against measurement. So it makes Cu₂O unstable against CuO and Cu, though the real one is stable.", "r²SCAN puts Cu's and Ag's filled d levels too high, so such a compound's gap is typically 0.8 to 1.5 eV too narrow, and can close."], "caution": "Some of these results are doubtful; see the notes after them.", "values": {"barrier_in_all_three_directions_eV": 0.75, "hops_calculated_in_DFT": [{"between": "the plain vacancy and the plain vacancy", "length_Å": 3.79, "direction": "along a", "saddle_above_the_lowest_form_eV": 0.75}, {"between": "the split vacancy of 2.87 Å and the split vacancy of 2.87 Å", "atoms_move_in_step": false, "atoms_move_by_Å": [3.79, 1.5, 1.39], "saddle_above_the_lowest_form_eV": 0.75}], "energy_above_the_lowest_form_eV": {"the split vacancy of 2.87 Å": 0.0, "the plain vacancy": 0.15, "the split vacancy of 3.16 Å": 0.22}, "neighbours_of_the_moving_ion": {"at_the_limiting_saddle": "2 O at 1.91 to 2.17 Å, 3 more O at 2.23 to 2.39 Å and 3 P at 2.68 to 2.88 Å", "nearest_other_atom_there": "O at 3.25 Å", "nearest_O_there_had_they_not_moved": "1.63 to 2.12 Å", "nearest_O_when_it_is_on_its_lattice_site": "3 at 1.97 to 2.30 Å"}, "size_correction_in_the_barrier_eV": 0.05, "by_the_learned_potential_alone": {"barrier_in_all_three_directions_eV": 0.52, "energies_along_the_limiting_hop_without_size_correction_eV": [0.01, 0.17, 0.3, 0.41, 0.49, 0.42, 0.31, 0.18, 0.01], "limiting_hop_bows_by_Å": 0.5}}, "structure": {"cell": {"a": 6.308, "c": 5.272}, "sites": [["Cu", "6i", 0.1332, 0.8668, 0.2343], ["P", "2d", "1/3", "2/3", 0.8076], ["O", "2d", "1/3", "2/3", 0.0991], ["O", "6i", 0.2018, 0.7982, 0.6999]], "relaxed_in": "r²SCAN", "starting_structure": "a calculated one from the Open Quantum Materials Database"}, "ground_state": {"method": "r²SCAN", "program": "dft", "energy_above_hull_meV_per_atom": 98, "magnetic_order": "none"}, "notes_on_the_results": {"notes": ["As the potential relaxes it, without DFT, the vacancy is split, with one Cu between two empty sites that lie 2.87 Å apart (that Cu has 2 O at 1.96 Å and 4 Cu at 2.44 to 2.59 Å). It is 0.02 eV higher on a single site; and 0.11 eV higher when split, with one Cu between two empty sites that lie 3.16 Å apart (that Cu has 2 O at 1.86 Å and 4 Cu at 2.54 to 2.93 Å).", "The path also needs 2 other kinds of hop, with lower saddles, which this calculation left to the potential.", "On the potential's vacancy and saddle, r²SCAN found forces of 0.14 eV/Å (rms). Relaxing them in r²SCAN moved atoms by up to 0.14 Å. That took 1 step for the vacancy and 1 step for the saddle.", "Of 40 candidate hops, the potential has a finished band for 30. The search dropped 4 of the 40 beforehand, for lying over about 5 eV halfway or for sliding to another resting place. With no correction for the cell's size, it has the limiting hop's top at 0.49 eV. The lowest hops that this calculation left to the potential are one from the split vacancy of 2.87 Å to the plain vacancy, of 1.39 Å, with its top at 0.11 eV; one from the plain vacancy to the split vacancy of 3.16 Å, of 1.58 Å, at 0.19 eV; one from the plain vacancy to the plain vacancy, of 2.52 Å along a, at 0.23 eV. Those with no finished band include one from the plain vacancy to the split vacancy of 3.16 Å, in which 2 atoms move, by 3.82 and 1.62 Å, whose roughly relaxed middle lies at 0.80 eV.", "The easiest path, which crosses the crystal along c, takes 0.29 eV, by a calculation that rests partly on structures which only the potential relaxed.", "In the supercell the potential has 0.19 eV for the saddle that limits its own easiest path, and on the same structures, with no atom moved, a second potential, PET-OMat, has 0.33 eV."]}, "run_times": {"this_property": ["The learned potential PET-MAD, relaxations and nudged elastic bands for a vacancy's hops, then single points of the smaller cell in PET-OMat (47 atoms, at least 30 paths, minima and saddles relaxed again with 191 atoms): 26 min on 16 vCPUs (AMD EPYC).", "The learned potential PET-MAD, finite-difference Hessian to precondition DFT's steps, 5 runs (47 atoms): 30 to 63 s each on 4 vCPUs, summing to 4.0 min.", "r²SCAN single point, 2 runs (47 atoms, 2×2×2 k-mesh, charged cell): 27 s to 1.7 min each on 4 vCPUs (Intel Xeon).", "r²SCAN single point, 8 runs (47 atoms, 2×2×2 k-mesh, charged cell): 24 to 66 s each on 4 vCPUs, summing to 4.4 min.", "Together these used 7.6 vCPU-hours."]}}